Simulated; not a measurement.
{"material": "amorphous Si₆₆B₃₄ at 2.258 g/cm³", "nominal_atomic_percent": {"B": 34.0, "Si": 66.0}, "how_its_cells_were_made": "Learned potentials (NEPs) cooled 6 melts of about 100 atoms (starting temperature 2300 to 2500 K) at 5 to 88 K/ps, at the stated density. Of several coolings of each, the amorphous one of lowest energy was annealed by the learned potential PET-MAD. The amorphous ones were 6 from NEP89. VASP, in r²SCAN+rVV10 without spin, then relaxed each glass's atoms at 0 K. Springs hindered gas molecules from forming while it was hot. The density is an input. So fast a quench leaves far more dangling bonds than a real film has, and the composition may really crystallise or unmix.", "cell": "Number 5 of 6. One cell's values scatter about the glass's.", "atoms_in_the_cell": {"B": 34, "Si": 66}, "structure": {"method": "A learned potential's quench, last relaxed in r²SCAN+rVV10 by our DFT code.", "cubic_cell_side_angstrom": 11.777, "positions_angstrom": {"B": [[9.22, 4.62, 7.5], [0.8, 7.01, 9.22], [4.26, 6.83, 0.09], [0.63, 1.15, 10.03], [9.08, 1.92, 2.16], [2.95, 5.93, 0.9], [11.31, 2.36, 9.56], [5.22, 5.0, 3.12], [1.97, 5.13, 11.45], [5.68, 3.95, 1.68], [6.38, 4.93, 0.48], [1.81, 8.41, 9.36], [10.75, 7.78, 1.59], [8.67, 7.41, 3.74], [2.45, 6.91, 8.54], [0.54, 6.13, 10.78], [0.05, 2.36, 11.19], [10.0, 5.18, 5.83], [10.35, 3.24, 10.97], [9.07, 7.47, 1.98], [3.82, 5.21, 11.33], [0.12, 6.43, 1.71], [1.34, 6.62, 0.52], [0.59, 10.97, 2.67], [0.61, 7.89, 10.63], [1.32, 0.43, 11.32], [8.97, 5.8, 4.62], [10.12, 6.17, 1.21], [7.77, 1.35, 1.42], [6.69, 5.26, 2.09], [10.97, 4.83, 7.16], [2.91, 7.67, 0.85], [10.05, 8.42, 3.1], [5.0, 4.0, 11.7]], "Si": [[7.89, 9.04, 7.32], [3.21, 4.84, 2.65], [5.02, 2.16, 10.77], [1.65, 9.3, 5.94], [6.9, 10.09, 2.65], [10.52, 10.38, 3.42], [10.3, 7.34, 4.94], [6.87, 8.29, 4.15], [11.22, 10.22, 5.75], [2.08, 9.12, 11.42], [3.5, 8.52, 2.59], [5.55, 8.37, 9.68], [10.11, 8.56, 6.87], [4.72, 10.4, 1.86], [11.36, 0.45, 6.87], [5.18, 4.29, 4.99], [6.59, 1.65, 7.15], [11.22, 1.92, 4.98], [2.02, 5.21, 4.84], [1.9, 7.0, 6.5], [6.17, 2.11, 2.44], [0.24, 7.59, 3.36], [5.29, 7.03, 3.04], [4.15, 0.92, 2.11], [9.01, 1.88, 4.19], [0.5, 3.58, 8.2], [8.58, 11.71, 2.98], [7.89, 7.98, 9.38], [5.46, 4.82, 8.67], [6.89, 2.58, 4.94], [1.51, 0.39, 8.24], [11.03, 8.97, 11.71], [11.53, 6.79, 7.53], [7.09, 4.73, 10.38], [2.45, 9.98, 8.08], [7.84, 4.92, 5.98], [1.68, 9.51, 3.62], [4.89, 9.73, 7.88], [3.11, 3.17, 5.37], [0.57, 1.21, 3.0], [0.67, 10.69, 0.67], [8.48, 2.76, 8.08], [10.45, 5.34, 11.09], [8.91, 5.85, 9.25], [5.97, 8.22, 6.32], [2.64, 2.4, 3.18], [8.64, 5.52, 2.64], [11.17, 4.65, 2.42], [11.58, 4.24, 4.82], [4.74, 2.6, 8.45], [7.77, 8.64, 0.99], [9.95, 1.06, 8.64], [1.75, 5.19, 9.4], [2.55, 2.38, 7.52], [6.88, 11.14, 7.9], [6.14, 6.98, 0.83], [7.11, 1.11, 11.32], [8.25, 11.48, 9.83], [8.4, 2.84, 10.46], [4.14, 6.49, 9.6], [4.39, 9.05, 11.62], [5.82, 5.87, 6.63], [1.61, 3.25, 0.24], [3.05, 1.41, 0.08], [8.88, 9.45, 10.87], [10.9, 2.52, 1.35]]}}, "density": {"method": "It's an input.", "g_per_cm3": 2.26}, "pressure": {"method": "The static pressure at that density, in r²SCAN+rVV10 by our DFT code.", "known_error": "It was within 1.5 GPa of VASP's in 19 films. It depends on the quench, and isn't a prediction of a deposited film's stress.", "gpa": -2.1}, "thermal_conductivity": {"method": "Calculated by the harmonic theory of Allen and Feldman, in r²SCAN+rVV10 without spin, by our plane-wave PAW DFT code. That relaxed the cell's atoms again at its volume, to 0.003 eV/Å, and found its force constants by perturbation theory, at 500 eV and the k-point (¼, ¼, ¼). They were interpolated to 4×4×4 wavevectors. The long-ranged forces of the Born charges are left out in this cell, where the filled and empty levels at that k-point, which may be a defect's, lie within 0.5 eV, and the levels there are smeared by 0.05 eV. A mode's diffusivity sums its couplings to the others by the heat flux, and we gave that sum's delta function a Gaussian's standard deviation of 1.3 meV, which is four spacings of the lower half of the modes. The modes have Bose–Einstein statistics, and the structure is frozen at every temperature. Anharmonicity, the long free paths of sound waves, any electrons' heat and a film's interfaces are left out.", "known_error": "It failed its check, and can read far too low. For 17 films of silicon nitride, silicon and carbon at room temperature, it gave a median 0.7 of the measured value, and 0.4 to 1.0 for eight in ten. It told them apart no better than one constant does. Hydrogenated silicon came out at a third of the measured value, and a bulk diamond-like carbon at under a tenth. Three carbon films read 0.8 to 1.5 at room temperature, and 0.4 to 0.9 at 100 K.", "cautions": ["Some of these results are doubtful; see the notes after them."], "at_300_k_w_per_m_k": 0.721, "along_x_y_and_z_at_300_k_w_per_m_k": [0.755, 0.7, 0.707], "by_temperature_w_per_m_k": {"100 K": 0.407, "150 K": 0.551, "200 K": 0.637, "250 K": 0.688, "300 K": 0.721, "400 K": 0.757, "500 K": 0.776, "600 K": 0.787}, "notes_on_the_results": {"cautions": ["In this cell, halving or doubling the Gaussian changes the value at 300 K by 10%.", "In this cell, halving or doubling the Gaussian changes the value at 100 K by 18%."]}}, "run_times": ["r²SCAN+rVV10 relaxation, perturbation theory and Allen–Feldman sums in our DFT code (100 atoms): 541 s on 16 vCPUs (AMD EPYC)."]}